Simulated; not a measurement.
{"property": "adsorption energy", "adsorbate": "AsH3", "adsorbate_name": "arsine", "adsorbate_formula": "H3As", "surface": "bare α-Al₂O₃(0001)", "series": ["Adsorption of the hydrides of Ge, As, Se and Br on bare α-Al₂O₃(0001), changing the element", "Adsorption of the hydrides of group 15 on bare α-Al₂O₃(0001), changing the element", "Adsorption of the compounds MH3 on bare α-Al₂O₃(0001), changing the central atom M", "Adsorption of AsH3 on bare oxides, changing the oxide", "Adsorption of AsH3 on α-Al₂O₃(0001), changing how the surface is ended"], "definition": "The energy of the slab with one adsorbate, less those of the relaxed clean slab and the free adsorbate, so that a negative one means binding. It has no zero-point, thermal or spin–orbit term.", "method": "Plane-wave PAW DFT, with a dipole correction and Gaussian smearing of 0.01 eV, extrapolated to none. r²SCAN+rVV10 relaxed the slabs at a cutoff of 570 eV with the Γ point. rev-vdW-DF2, RPBE-D3, HSE06-D3 and ωB97M-V are self-consistent single points on those structures, at 510 eV (570 for ωB97M-V). D3 is the dftd3 library's, with zero damping for RPBE and Becke–Johnson damping for HSE06. The free adsorbate is in a box, at Γ. The DFT code's cutoffs are the middle of a smooth edge, and its single points have its search for lower electronic states. The slab's runs have no spin, and that with the adsorbate was tested for a magnetic state.", "slab": "The slab was cut from the bulk crystal, with 4 Al–O₃–Al layers, of which the lowest is held. Its back is bare and relaxed. Its cell has 56 Al and 84 O, and one adsorbate on one side, which is 0.73 per nm².", "search": "The learned potential PET-MAD with D3 proposed poses from 80 starts and 48 further moves. DFT took a few steps in 10 trials, and went on to relax 3. The search was for the whole molecule, and didn't look for its reactions, whose products may lie much lower. Starts were put in contact, so a barrier may lie between the gas and a structure here.", "known_errors": "Against 25 measured energies of small molecules on bare MgO, TiO₂ and ZnO, r²SCAN+rVV10 passed our check. It missed them by 0.12 eV on average (20% of their mean), always binding too strongly, and changes between like cases by 0.08 eV (23%). The other methods' errors in the energies were 9% in rev-vdW-DF2, 17% in RPBE-D3, 24% in HSE06-D3 and 19% in ωB97M-V. None of those adsorbates had As, so this case counts as unchecked. In 76 adsorptions of molecules on silicon and, less often, its oxide and nitride, mostly weak ones, the mean differences from our values corrected to CCSD(T) were 8% (0.05 eV) for r²SCAN+rVV10, 10% for rev-vdW-DF2, 12% for ωB97M-V, 15% for RPBE-D3 and 17% for HSE06-D3. In 70 random cases, two searches that were at least as thorough as this one differed by over 0.05 eV in five (by up to 1.2 eV, or about 50%), and in a sixth only one of them found a minimum with the molecule whole. So a lower structure is missed in a few per cent or more. In 25 cases, 1.3 to 2 times the area moved the energy by 0.02 eV on average (1%), and 0.19 at most. In 27 cases on nine crystalline faces, a slab half as thick again moved it by 0.01 eV on average (1%) and 0.08 at most, but on rutile TiO₂(110) the thickness moved it by up to 0.3 eV (12%).", "adsorption_energy_eV": {"r²SCAN+rVV10": -0.79, "rev-vdW-DF2": -0.69, "RPBE-D3": -0.72, "HSE06-D3": -0.95, "ωB97M-V": -0.76}, "agreement": "The 5 functionals agree on the sign. They span 0.26 eV, or 33% of r²SCAN+rVV10's value.", "log10_of_the_desorption_rate_per_s": {"about": "Only an estimate, which takes the binding energy for the barrier. Its prefactor of 1e15 per second is assumed, and could be off by two or three powers of ten. Each 0.1 eV of error in the energy is about another, and r²SCAN+rVV10 mostly binds too strongly, so the true rate is probably higher, and may lie outside the range. A reaction may come first.", "150 °C": {"r²SCAN+rVV10": 6, "range_over_the_functionals": [4, 7]}, "300 °C": {"r²SCAN+rVV10": 8, "range_over_the_functionals": [7, 9]}}, "in_r²SCAN+rVV10": {"geometry": {"about": "A bond here is a distance within 0.4 Å of the sum of two covalent radii, or 0.3 Å with H.", "binding": "Its As is bonded to 1 Al of the surface.", "bonds_to_the_surface": {"adsorbate As (which had bonds to 3 H) to surface Al (which had bonds to 3 O)": {"ang": [2.56], "bond_index_ICOBI": [0.49]}}, "height_of_its_lowest_As_over_the_outermost_Al_and_O_ang": 2.91, "its_most_changed_bonds_free_and_adsorbed_ang": {"As–H": [[1.516, 1.499], [1.516, 1.499], [1.516, 1.499]]}, "angles_free_and_adsorbed_deg": {"at its bonded As": [[91.4, 91.4, 91.5], [97.8, 97.8, 97.8]]}, "largest_move_in_the_slab_but_for_H_ang": {"Al": 0.24}, "shortest_distance_to_its_periodic_images_ang": 10.33}, "parts_of_the_energy_eV": {"straining_the_slab": 0.17, "straining_the_adsorbate": 0.08, "joining_the_two_in_those_shapes": -1.04}, "rVV10's_term_within_the_whole_eV": -0.15, "bader_charges_e": {"net_on_the_adsorbate's_atoms": 0.04, "at_its_closest_bonds_before_and_after": {"adsorbate As (which had bonds to 3 H)": [0.75, 0.66], "surface Al (which had bonds to 3 O)": [2.55, 2.54]}}, "dipole_of_the_free_adsorbate_debye": 0.24, "shift_of_the_vacuum_level_on_adsorption_eV": -0.67, "vibrations": {"about": "Harmonic and unscaled. The slab is fixed but for atoms bonded to the adsorbate (unless 6.5 or more times as heavy as their partner), so some modes are partly the slab's. The zero-point change is with all of it fixed. The adsorbed list has only modes with over 12% of their kinetic energy on the adsorbate, so it may lack the Al–As stretching against the surface, in which mostly the slab's lighter atom moves. Modes against the surface are rough, and those under 100 cm⁻¹ aren't listed.", "free_per_cm": [2204, 2204, 2187, 1021, 1020, 929], "adsorbed_per_cm": [2288, 2286, 2264, 1012, 1012, 898, 300, 298, 111], "change_of_zero_point_energy_on_adsorption_eV": 0.06}, "other_relaxed_structures": [{"binding": "Its As is near enough to the surface's Al for a long or partial bond.", "closest_bonds": ["adsorbate As (which had bonds to 3 H) to surface Al (which had bonds to 3 O), 2.92 Å"], "energy_from_the_same_zero_eV": -0.48}], "structure": {"about": "In Å, from the slab's nearest atom, with z along the outward normal.", "cell_ang": [[12.576, 0.0, 0.0], [-6.288, 10.891, 0.0], [0.0, 0.0, 24.0]], "adsorbate": ["As 0.02 -0.05 2.56", "H -1.16 0.45 3.34", "H 0.18 -1.37 3.26", "H 1.09 0.71 3.31"], "nearest_atoms_of_the_slab": ["Al 0.00 0.00 0.00", "O 1.55 -0.58 -0.40", "O -1.28 -1.05 -0.40", "O -0.27 1.64 -0.40", "O 0.62 -3.00 -0.37", "O 2.29 2.04 -0.37", "O -2.91 0.96 -0.37", "Al -0.89 -2.58 -1.25", "Al 2.68 0.52 -1.25", "Al -1.79 2.06 -1.25"]}}, "orbital_levels_from_the_vacuum_eV": {"about": "A thin slab's edges differ from a thick crystal's, and may be those of either face. An empty level within 1.2 eV of the vacuum is left out.", "r²SCAN+rVV10": {"clean_slab_over_the_whole_zone": {"highest_filled": -6.63, "lowest_empty": -1.29}, "free_adsorbate": {"highest_filled": -7.06}, "with_the_adsorbate_on_the_mesh": {"highest_filled": -5.97, "shares_of_those_on_the_adsorbate": [0.0]}}, "HSE06": {"clean_slab_over_the_whole_zone": {"highest_filled": -7.37}, "free_adsorbate": {"highest_filled": -7.54}, "with_the_adsorbate_on_the_mesh": {"highest_filled": -6.69, "shares_of_those_on_the_adsorbate": [0.0]}}}, "runs_below": "They are those on the slab with its adsorbate, and any that ran out of memory. The references' had like inputs, and are left out with their warnings. The first steps were stopped after six on purpose, which the DFT code can call a failure.", "run_times": ["search for poses with the learned potential PET-MAD-S 1.6.0 and D3 (144 atoms): 1,672 s on 16 vCPUs (AMD EPYC).", "r²SCAN+rVV10 first steps from several poses in the DFT code, 3 runs (144 atoms): 150 to 307 s each on 8 vCPUs (AMD EPYC).", "r²SCAN+rVV10 relaxation, 2 runs (144 atoms): 74 to 132 s each on 8 vCPUs (AMD EPYC).", "r²SCAN+rVV10 forces at displaced structures, for vibrations, in the DFT code (144 atoms): 1,051 s on 8 vCPUs (Intel Xeon).", "r²SCAN+rVV10 single point, 2 runs (144 atoms): 154 to 452 s each on 8 vCPUs (AMD EPYC, Intel Xeon).", "rev-vdW-DF2 and RPBE single points (144 atoms): 51 s on 8 vCPUs (AMD EPYC).", "HSE06 single point (144 atoms): 14 s on one H200.", "ωB97M-V single point (144 atoms): 16 s on one H200."]}